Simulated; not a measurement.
{"formula": "Ba3Au2Bi2", "space_group": "C2/m", "property": "plasma frequency and Fermi velocity", "method": {"name": "r²SCAN+rVV10", "program": "The DFT code and BoltzTraP2 26.3.1", "known_error": "In our tests on 28 metals, its plasma frequencies missed the measured ones by 13% in the median and were mostly too high, most of all in the magnets Fe and FeSn, at 1.7 and 2.6 times the measured."}, "notes": ["BoltzTraP2 interpolated the bands from 614 irreducible k-points. The sums over the Fermi surface are at 300 K, without spin–orbit coupling. The plasma frequency is Drude's, unscreened. All electrons are taken to have one mean free path λ, which isn't calculated. Correlations that make electrons heavier are left out."], "structure": {"cell": {"a": 12.293, "b": 4.967, "c": 8.559, "beta": 109.5}, "sites": [["Ba", "2a", 0, 0, 0], ["Ba", "4i", 0.1714, 0, 0.6571], ["Au", "4i", 0.3032, 0, 0.0564], ["Bi", "4i", 0.4611, 0, 0.6657]], "relaxed_in": "r²SCAN+rVV10", "starting_structure": "a calculated one from the Alexandria database"}, "values": {"plasma_frequency_eV": 2.64, "rms_fermi_velocity_1e5_m_per_s": 4.43, "resistivity_times_mean_free_path_1e-16_ohm_m2": 36.3, "lowest_plasma_frequency_eV": 1.25, "highest_plasma_frequency_eV": 3.11, "resistivity_times_mean_free_path_along_best_axis_1e-16_ohm_m2": 26.7, "resistivity_times_mean_free_path_along_worst_axis_1e-16_ohm_m2": 107}, "ground_state": {"method": "r²SCAN+rVV10", "program": "dft", "energy_above_hull_meV_per_atom": 78, "magnetic_order": "none"}, "notes_on_the_results": {"notes": ["The plasma frequency is 3.11 eV along b, 3.10 at 11° from c and 1.25 at 11° from the normal to the bc plane, with a root mean square of 2.64. On their own k-mesh, these sums have 0.48 states per eV and atom at the Fermi level.", "The resistivity times λ is 26.7 × 10⁻¹⁶ Ω m² along b, 27.9 at 15° from c and 107 at 15° from the normal to the bc plane, with a harmonic mean of 36.3."]}, "run_times": {"this_property": ["r²SCAN+rVV10 single point with band energies, 5 runs (7 atoms, 192 k-points): from 10 s (bands at 86 k-points) to 26 s (bands at 614 k-points) on 16 vCPUs (AMD EPYC), summing to 94 s.", "BoltzTraP2, band interpolation and Boltzmann transport, 3 runs (7 atoms, 2 bands): from 2 s (86 irreducible k-points) to 3 s (614 irreducible k-points) on 4 vCPUs (AMD EPYC), summing to 7 s.", "Together these used 26 vCPU-minutes."]}}